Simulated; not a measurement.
{"formula": "Li3SbSe3", "space_group": "R3c", "property": "spin–orbit splittings at the band edges", "method": {"name": "r²SCAN with spin–orbit coupling", "program": "dft", "known_error": "In our tests on 11 semiconductors with no atom heavier than tellurium, r²SCAN's split-off energies were typically 5% under the measured ones (in Carrier and Wei, arXiv:cond-mat/0403409), while its gaps are usually too narrow, and its spin splittings have had only one test against measurement (Sakano et al., arXiv:1205.3005)."}, "notes": ["The bands, and so the gap, were made self-consistent with spin–orbit coupling, with no atom moved.", "Coordinates of k are in the reciprocal axes of the conventional cell.", "The remaining notes are on the crystal's structure and ground state.", "The gap in r²SCAN is typically 20 to 30% too narrow, by our tests."], "caution": "The crystal's structure or ground state is in some doubt; see the notes after the results.", "structure": {"cell": {"a": 11.251, "c": 8.812}, "sites": [["Li", "18b", 0.0215, 0.3987, 0], ["Sb", "6a", 0, 0, 0.4504], ["Se", "18b", 0.0955, 0.5486, 0.2481]], "relaxed_in": "r²SCAN", "starting_structure": "a calculated one, made by putting other elements into a structure from the Materials Project or the Crystallography Open Database and relaxing it with the learned potential PET-OMat"}, "values": {"r²SCAN_gap_without_the_coupling_eV": 2.42, "r²SCAN_gap_with_the_coupling_eV": 2.33, "valence_top_at": "near k = (0, 0.25, 0.46)", "conduction_bottom_at": "near k = (0, 0.02, 0.75)", "valence_spin_splitting_meV": 95, "conduction_spin_splitting_meV": 6}, "ground_state": {"method": "r²SCAN", "program": "dft", "energy_above_hull_meV_per_atom": 13, "magnetic_order": "none"}, "notes_on_the_results": {"notes": ["Without the coupling, neither edge is a threefold level that lies clear of the other bands, so no split-off energy is given.", "Spins at the valence edge: the band's two branches lie 95 meV apart. The edge is a valley away from the k-points at which time reversal makes them meet, so it has no linear coefficient. Of such points the band comes nearest to the edge at the zone-boundary point k = (0.5, 0.5, 0), 135 meV lower, near which its branches part by 2αk, with α of 0.21 eV Å along [2 −2 3], 0.15 along [1 1 0], and next to nothing at right angles to both.", "Spins at the conduction edge: the band's two branches lie 6.0 meV apart. The edge is a valley away from the k-points at which time reversal makes them meet, so it has no linear coefficient. Of such points the band comes nearest to the edge at the zone-boundary point k = (0.5, 0.5, 0), 23 meV higher, near which its branches part by 2αk, with α of 0.27 eV Å along [1 1 0], 0.16 along [3 −3 −2], and next to nothing at right angles to both.", "The remaining notes are on the crystal's structure and ground state.", "Another structure of this formula, one built by analogy with a form of Li₃SbS₃, in space group Pna2_1, lies 11 meV per atom below the crystal."]}, "run_times": {"this_property": ["r²SCAN+SOC single point with band energies (14 atoms, 28 k-points, with a search for the band edges over many further k-points): 48 s on 16 vCPUs (Intel Xeon)."]}}